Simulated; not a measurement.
{"material": "amorphous GeSe₄", "nominal_atomic_percent": {"Ge": 20.0, "Se": 80.0}, "how_its_cells_were_made": "A learned potential (a NEP) cooled 6 melts of about 100 atoms (starting temperature 1200 K) at 0.7 K/ps, under 0.3 GPa, and another, PET-MAD, annealed them. VASP, in r²SCAN+rVV10 without spin, then relaxed each glass's atoms and volume at 0 K. The melts were cooled under a load, which was chosen to bring six trial glasses near their measured densities. So fast a quench leaves more disorder than a real glass has, and the composition may really crystallise or unmix.", "cell": "Number 1 of 6. One cell's values scatter about the glass's.", "atoms_in_the_cell": {"Ge": 20, "Se": 80}, "structure": {"method": "A learned potential's quench, last relaxed in r²SCAN+rVV10 by our DFT code.", "cubic_cell_side_angstrom": 14.655, "positions_angstrom": {"Ge": [[0.46, 10.8, 5.71], [12.14, 5.18, 9.23], [5.51, 11.09, 10.1], [4.85, 1.29, 10.19], [0.45, 9.39, 13.4], [10.24, 13.45, 9.24], [1.06, 3.07, 14.29], [6.18, 7.74, 10.97], [12.44, 11.85, 11.36], [3.14, 11.09, 0.49], [14.43, 2.72, 5.45], [6.0, 9.88, 2.09], [13.13, 5.9, 6.45], [10.68, 0.59, 2.23], [12.87, 3.26, 12.24], [10.6, 2.91, 14.17], [3.75, 8.23, 8.61], [10.6, 7.71, 4.72], [14.48, 1.45, 1.96], [7.42, 14.44, 3.4]], "Se": [[7.45, 0.4, 1.1], [5.71, 11.06, 4.12], [0.97, 13.31, 8.31], [10.22, 11.69, 7.62], [10.05, 9.83, 3.8], [12.06, 7.85, 1.46], [4.89, 12.72, 0.53], [12.46, 13.82, 10.06], [1.2, 1.65, 3.9], [4.03, 4.02, 12.53], [1.31, 0.77, 0.22], [5.59, 0.86, 4.47], [14.24, 8.56, 11.35], [11.14, 4.75, 7.1], [5.87, 4.31, 9.78], [6.78, 11.33, 0.39], [14.34, 5.76, 8.5], [0.79, 7.3, 14.53], [7.01, 8.05, 5.36], [7.55, 8.09, 2.34], [14.38, 4.98, 4.68], [13.93, 12.47, 6.92], [6.49, 11.67, 7.99], [6.0, 4.15, 2.66], [12.17, 1.94, 5.21], [7.17, 3.8, 14.43], [2.31, 10.78, 12.94], [6.09, 7.84, 8.6], [8.59, 5.43, 0.68], [2.36, 13.01, 3.62], [2.7, 11.21, 5.08], [7.73, 12.24, 4.22], [3.77, 13.92, 9.65], [13.92, 10.51, 10.06], [3.9, 9.02, 1.4], [9.04, 6.61, 9.55], [11.21, 7.15, 10.2], [0.56, 3.51, 12.01], [2.92, 6.49, 10.03], [10.24, 10.92, 11.48], [9.82, 0.79, 8.01], [12.53, 8.14, 6.01], [8.59, 2.62, 12.95], [9.48, 13.96, 0.63], [0.7, 8.93, 7.23], [13.37, 12.55, 13.43], [2.73, 7.91, 6.48], [7.26, 0.98, 10.01], [9.58, 0.26, 4.32], [7.72, 3.1, 9.05], [12.88, 14.34, 2.23], [11.93, 3.01, 10.09], [14.38, 7.96, 1.87], [8.1, 7.65, 0.0], [8.42, 10.33, 8.19], [0.8, 2.39, 7.59], [4.01, 7.32, 11.93], [3.29, 10.34, 9.55], [12.02, 0.41, 6.98], [4.51, 1.66, 12.54], [14.0, 3.64, 1.18], [10.43, 2.92, 1.88], [4.15, 3.0, 8.76], [13.78, 10.74, 3.7], [11.69, 11.31, 4.68], [11.66, 4.92, 13.43], [3.14, 4.19, 0.02], [8.88, 6.68, 6.04], [5.39, 6.34, 5.63], [4.54, 5.78, 3.52], [9.01, 12.91, 11.21], [2.0, 0.4, 7.14], [11.11, 6.25, 2.87], [7.86, 6.15, 11.58], [6.79, 9.89, 11.68], [4.91, 12.92, 11.49], [13.39, 10.53, 14.64], [12.08, 1.29, 13.29], [1.34, 12.07, 1.74], [4.81, 2.11, 2.64]]}}, "density": {"method": "The volume that VASP's r²SCAN+rVV10 gave after the learned potential's quench.", "known_error": "It was about 4% under the measured density in 32 chalcogenide glasses and films.", "g_per_cm3": 4.1}, "thermal_conductivity": {"method": "Calculated by the harmonic theory of Allen and Feldman, in r²SCAN+rVV10 without spin, by our plane-wave PAW DFT code. That relaxed the cell's atoms again at its volume, to 0.003 eV/Å, and found its force constants by perturbation theory, at 300 eV and Γ. They were interpolated to 4×4×4 wavevectors, with the long-ranged forces of the Born charges. A mode's diffusivity sums its couplings to the others by the heat flux, and we gave that sum's delta function a Gaussian's standard deviation of 0.37 meV, which is four spacings of the lower half of the modes. The modes have Bose–Einstein statistics, and the structure is frozen at every temperature. Anharmonicity, the long free paths of sound waves, any electrons' heat and a film's interfaces are left out.", "known_error": "It usually reads low, and it failed its check on changes. For about 35 chalcogenide glasses and films at room temperature, it gave a median of about 0.75 of the measured value, and 0.6 to 1.15 for eight in ten. Most bulk selenides read about 0.7, as did Ge₂Sb₂Te₅, the best-measured film, while one laboratory's films and two Te-rich glasses mostly read high. It followed the changes among bulk Ge–Ga–Se glasses, but among like tellurides it did worse than assuming none. Other temperatures are unchecked, and many such glasses soften or crystallise below 600 K.", "at_300_k_w_per_m_k": 0.138, "along_x_y_and_z_at_300_k_w_per_m_k": [0.142, 0.137, 0.134], "by_temperature_w_per_m_k": {"100 K": 0.124, "150 K": 0.132, "200 K": 0.135, "250 K": 0.137, "300 K": 0.138, "400 K": 0.139, "500 K": 0.139, "600 K": 0.139}}, "dielectric_response": {"method": "Perturbation theory in r²SCAN+rVV10 by our DFT code, on one shifted k-point, with the ions' part from the harmonic modes at Γ. One soft mode can dominate that part in a cell.", "known_error": "These weren't checked against measurements, and defect levels in a quenched cell's gap can inflate them. In 99 chalcogenide cells the electronic constant was a median 6% above that of a method in VASP, and the static one 9%. In this cell, the program warned that the k-points may be too few for this response.", "electronic_dielectric_constant": 6.38, "static_dielectric_constant": 7.92, "mean_born_charges_e": {"Ge": 2.33, "Se": -0.58}}, "run_times": ["r²SCAN+rVV10 relaxation, perturbation theory with a field and Allen–Feldman sums in our DFT code (100 atoms): 1,162 s on 16 vCPUs (AMD EPYC)."]}